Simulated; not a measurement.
{"formula": "Be2Si2AsP3", "space_group": "C2", "property": "infrared spectrum", "method": {"name": "r²SCAN, from the harmonic vibrations at Γ and the Born charges", "program": "dft", "known_error": "In our tests of r²SCAN on 200 measured infrared and Raman lines of 41 crystals, half of the frequencies were within 1.6% and nine in ten within 7%, soft ones worst, but no intensity was compared with a measurement."}, "notes": ["By symmetry, the optical modes are 10A + 11B, seen in both Raman and infrared spectra.", "The lines are at their harmonic, transverse frequencies. Stability away from Γ wasn't calculated. Only some are described one by one, mostly the strongest. Intensities are areas, averaged over directions and for a mole of the formula as it's written. A relative one has the largest as 100. Brackets give the direction of the field that is absorbed. Only the main shares of the kinetic energy are given. A line with no motion named may still stretch bonds.", "The remaining notes are on the crystal's structure and ground state.", "The gap in r²SCAN is typically 20 to 30% too narrow, by our tests."], "caution": "Some of these results are doubtful; see the notes after them.", "structure": {"cell": {"a": 11.519, "b": 5.168, "c": 5.173, "beta": 116.53}, "sites": [["Be", "4c", 0.128, 0, 0.8702], ["Si", "4c", 0.1268, 0.4868, 0.3824], ["As", "2a", 0, 0.761, 0], ["P", "2b", 0, 0.2283, 0.5], ["P", "4c", 0.25, 0.2424, 0.2379]], "relaxed_in": "r²SCAN", "starting_structure": "a calculated one from the Open Quantum Materials Database"}, "values": {"infrared_active_lines": 21, "strongest_line_cm-1": 560, "its_intensity_km_per_mol": 615, "total_intensity_km_per_mol": 2386, "highest_polar_longitudinal_frequency_cm-1": 606, "lines": [{"frequency_cm-1": 169, "symmetry": "B (⊥ b)", "relative_intensity": 0, "raman_active": true, "kinetic_energy": "As 40%, P 33%, Si 20%"}, {"frequency_cm-1": 441, "symmetry": "B (⊥ b)", "relative_intensity": 14, "raman_active": true, "kinetic_energy": "Si 50%, P 42%"}, {"frequency_cm-1": 475, "symmetry": "A (∥ b)", "relative_intensity": 17, "raman_active": true, "kinetic_energy": "Si 50%, P 35%"}, {"frequency_cm-1": 484, "symmetry": "B (⊥ b)", "relative_intensity": 21, "raman_active": true, "kinetic_energy": "P 45%, Si 44%"}, {"frequency_cm-1": 524, "symmetry": "B (⊥ b)", "relative_intensity": 14, "raman_active": true, "kinetic_energy": "Be 82%", "motion": "stretches Be–P"}, {"frequency_cm-1": 526, "symmetry": "A (∥ b)", "relative_intensity": 16, "raman_active": true, "kinetic_energy": "Be 82%", "motion": "stretches Be–P and Be–As"}, {"frequency_cm-1": 560, "symmetry": "B (⊥ b)", "relative_intensity": 100, "raman_active": true, "kinetic_energy": "Be 73%, P 18%", "motion": "stretches Be–P and Be–As"}, {"frequency_cm-1": 564, "symmetry": "A (∥ b)", "relative_intensity": 77, "raman_active": true, "kinetic_energy": "Be 76%, P 19%", "motion": "stretches Be–P"}, {"frequency_cm-1": 586, "symmetry": "B (⊥ b)", "relative_intensity": 87, "raman_active": true, "kinetic_energy": "Be 74%, P 23%", "motion": "stretches Be–P"}, {"frequency_cm-1": 588, "symmetry": "A (∥ b)", "relative_intensity": 13, "raman_active": true, "kinetic_energy": "Be 86%", "motion": "stretches Be–P"}], "all_absorbing_lines_cm-1": [169, 171, 200, 237, 238, 251, 311, 315, 354, 433, 441, 459, 468, 475, 484, 524, 526, 560, 564, 586, 588], "their_relative_intensities": [1, 0, 1, 6, 0, 2, 2, 0, 3, 4, 14, 12, 0, 17, 21, 14, 16, 100, 77, 87, 13]}, "ground_state": {"method": "r²SCAN", "program": "dft", "energy_above_hull_meV_per_atom": 4, "magnetic_order": "none"}, "notes_on_the_results": {"notes": ["The second strongest line, at 586 cm⁻¹, is 87% as strong as the strongest, so a small error could make them change places.", "The Born charges, as means over directions and each element's atoms, are 1.10 for Be, 1.94 for Si, −1.29 for As and −1.60 for P."]}, "run_times": {"this_property": ["r²SCAN DFPT Γ-point phonons, permittivity and Born charges with their ground state (8 atoms, 144 k-points, 288-point k-mesh for the field's response in a reduced basis): 3.4 min on 16 vCPUs (Intel Xeon)."]}}